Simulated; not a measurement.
{"formula": "Ti3Mn3Ge2Si", "space_group": "P-62m", "property": "electric field gradients and quadrupole couplings", "method": {"name": "r²SCAN", "program": "dft", "known_error": "In our tests on 74 crystals, none a known magnet or with a U, 83 quadrupole couplings lay typically 10% from the measured ones, but small ones can be far off, and in four salts with nearly degenerate d orbitals Fe's Mössbauer splittings were mostly 1.6 to 3 times too large."}, "notes": ["The gradients are for atoms at rest. Vzz is the tensor's principal value of largest size. A coupling is the size of eQVzz/h, for the isotope's tabulated quadrupole moment Q (Stone, IAEA, INDC(NDS)-0833, 2021).", "The gradients are those of the magnetic state, whose order, uneven filling of the orbitals or slight distortion can give a site a gradient or an asymmetry that the structure's symmetry forbids. Where it makes a site's atoms differ, the largest is given. An NQR line leaves out the hyperfine field of that order, which would split it.", "The remaining notes are on the crystal's structure and ground state.", "r²SCAN can give a metal moments that are too large, or that the real one lacks, and can choose the wrong order.", "r²SCAN's large moments on Mn made several metals' volumes over 5% too large in our tests."], "caution": "Some of these results are doubtful; see the notes after them.", "structure": {"cell": {"a": 6.546, "c": 3.599}, "sites": [["Ti", "3f", 0.41, 0, 0], ["Mn", "3g", 0.7542, 0, 0.5], ["Ge", "2d", "1/3", "2/3", 0.5], ["Si", "1a", 0, 0, 0]], "relaxed_in": "r²SCAN", "starting_structure": "a calculated one from the Open Quantum Materials Database"}, "values": {"sites": {"Ti": {"Vzz_1e21_V_per_m2": -1.46, "asymmetry": 0.43, "isotope": "49Ti", "quadrupole_coupling_size_MHz": 8.74, "highest_NQR_line_MHz": 1.84}, "Mn": {"Vzz_1e21_V_per_m2": 1.39, "asymmetry": 0.44, "Vzz_axis": "along c", "isotope": "55Mn", "quadrupole_coupling_size_MHz": 11.1, "highest_NQR_line_MHz": 3.22}, "Ge": {"Vzz_1e21_V_per_m2": -0.35, "asymmetry": 0.0, "isotope": "73Ge", "quadrupole_coupling_size_MHz": 1.66, "highest_NQR_line_MHz": 0.276}, "Si": {"Vzz_1e21_V_per_m2": -1.26, "asymmetry": 0.0}}}, "ground_state": {"method": "r²SCAN", "program": "dft", "energy_above_hull_meV_per_atom": 0, "magnetic_order": "ferrimagnetic"}, "notes_on_the_results": {"notes": ["By Löwdin's projections, Mn's d orbitals hold 5.73 electrons, and dxy + dx²−y² − (dxz + dyz)/2 − dz² is +0.01, with z along the axis of Vzz. These counts move charge from anions to cations, so they compare only between sites with like neighbours, and to about 0.03 electron. A positive imbalance makes Vzz more positive, but uneven p orbitals, which aren't counted, often outweigh it.", "At Ti, Ge and Si, a coarser mesh of k-points may change the gradient by up to a quarter, or by 0.04 × 10²¹ V/m² where it is small."]}, "run_times": {"this_property": ["r²SCAN single point with electric field gradients, 2 runs (9 atoms, spin-polarised): 69 s (1,800 k-points) and 1.9 min (3,887 k-points) on 16 vCPUs (AMD EPYC).", "r²SCAN single point (9 atoms, 896 k-points, spin-polarised): 3.1 min on 4 vCPUs (AMD EPYC).", "Together these used 60 vCPU-minutes."]}}